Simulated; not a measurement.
{"formula": "Ga3V8Mo4S24", "space_group": "P1", "property": "electric field gradients and quadrupole couplings", "method": {"name": "r²SCAN", "program": "dft", "known_error": "In our tests on 74 crystals, none a known magnet or with a U, 83 quadrupole couplings lay typically 10% from the measured ones, but small ones can be far off, and in four salts with nearly degenerate d orbitals Fe's Mössbauer splittings were mostly 1.6 to 3 times too large."}, "notes": ["The gradients are for atoms at rest. Vzz is the tensor's principal value of largest size. A coupling is the size of eQVzz/h, for the isotope's tabulated quadrupole moment Q (Stone, IAEA, INDC(NDS)-0833, 2021). A site's number counts its element's sites in the structure's order.", "The gradients are those of the magnetic state, whose order, uneven filling of the orbitals or slight distortion can give a site a gradient or an asymmetry that the structure's symmetry forbids. Where it makes a site's atoms differ, the largest is given. An NQR line leaves out the hyperfine field of that order, which would split it.", "The remaining notes are on the crystal's structure and ground state.", "r²SCAN can choose the wrong magnetic order, or give one to a crystal that really has none."], "caution": "Some of these results are doubtful; see the notes after them.", "structure": {"cell": {"a": 6.846, "b": 9.728, "c": 11.918, "alpha": 113.5, "beta": 106.23, "gamma": 91.01}, "sites": [["Ga", "1a", 0, 0, 0], ["Ga", "1a", 0.3337, 0.33, 0.6655], ["Ga", "1a", 0.6653, 0.6653, 0.3324], ["V", "1a", 0.0733, 0.4641, 0.1417], ["V", "1a", 0.1182, 0.9339, 0.6667], ["V", "1a", 0.2525, 0.6462, 0.5206], ["V", "1a", 0.4534, 0.2721, 0.3315], ["V", "1a", 0.5974, 0.9874, 0.1895], ["V", "1a", 0.7406, 0.129, 0.4748], ["V", "1a", 0.7872, 0.6066, 0.9986], ["V", "1a", 0.932, 0.3221, 0.8559], ["Mo", "1a", 0.1897, 0.5943, 0.9984], ["Mo", "1a", 0.3968, 0.7967, 0.8008], ["Mo", "1a", 0.5328, 0.93, 0.6686], ["Mo", "1a", 0.8559, 0.2586, 0.3312], ["S", "1a", 0.0596, 0.1932, 0.6654], ["S", "1a", 0.0623, 0.6985, 0.6624], ["S", "1a", 0.0704, 0.7108, 0.1753], ["S", "1a", 0.0826, 0.2217, 0.1807], ["S", "1a", 0.234, 0.3697, 0.4829], ["S", "1a", 0.2378, 0.8696, 0.4934], ["S", "1a", 0.2486, 0.3588, 0.9993], ["S", "1a", 0.264, 0.8597, 0.999], ["S", "1a", 0.3909, 0.527, 0.3316], ["S", "1a", 0.4089, 0.0511, 0.8401], ["S", "1a", 0.4132, 0.037, 0.3321], ["S", "1a", 0.4162, 0.5541, 0.8459], ["S", "1a", 0.5602, 0.2, 0.1545], ["S", "1a", 0.5671, 0.7066, 0.1501], ["S", "1a", 0.5849, 0.692, 0.6606], ["S", "1a", 0.6013, 0.1927, 0.666], ["S", "1a", 0.7245, 0.8616, 0.998], ["S", "1a", 0.7366, 0.3752, 0.5079], ["S", "1a", 0.7469, 0.3717, 0.9985], ["S", "1a", 0.7526, 0.8881, 0.5138], ["S", "1a", 0.8934, 0.5349, 0.8216], ["S", "1a", 0.9052, 0.0422, 0.8186], ["S", "1a", 0.9148, 0.0226, 0.3318], ["S", "1a", 0.9282, 0.5235, 0.3305]], "relaxed_in": "r²SCAN", "starting_structure": "a calculated one from the Materials Project"}, "values": {"sites": {"Ga1": {"Vzz_1e21_V_per_m2": 1.49, "asymmetry": 0.45, "Vzz_axis": "towards a neighbouring S", "isotope": "69Ga", "quadrupole_coupling_size_MHz": 6.15, "highest_NQR_line_MHz": 3.18}, "Ga2": {"Vzz_1e21_V_per_m2": 0.91, "asymmetry": 0.19, "Vzz_axis": "towards a neighbouring S", "isotope": "69Ga", "quadrupole_coupling_size_MHz": 3.78, "highest_NQR_line_MHz": 1.9}, "Ga3": {"Vzz_1e21_V_per_m2": 1.29, "asymmetry": 0.3, "Vzz_axis": "towards a neighbouring S", "isotope": "69Ga", "quadrupole_coupling_size_MHz": 5.33, "highest_NQR_line_MHz": 2.7}, "V1": {"Vzz_1e21_V_per_m2": 3.36, "asymmetry": 0.75, "isotope": "51V", "quadrupole_coupling_size_MHz": 4.22, "highest_NQR_line_MHz": 0.85}, "V2": {"Vzz_1e21_V_per_m2": -2.54, "asymmetry": 0.85, "isotope": "51V", "quadrupole_coupling_size_MHz": 3.19, "highest_NQR_line_MHz": 0.631}, "V3": {"Vzz_1e21_V_per_m2": 1.52, "asymmetry": 0.53, "isotope": "51V", "quadrupole_coupling_size_MHz": 1.91, "highest_NQR_line_MHz": 0.398}, "V4": {"Vzz_1e21_V_per_m2": 3.51, "asymmetry": 0.76, "isotope": "51V", "quadrupole_coupling_size_MHz": 4.41, "highest_NQR_line_MHz": 0.888}, "V5": {"Vzz_1e21_V_per_m2": 3.62, "asymmetry": 0.71, "isotope": "51V", "quadrupole_coupling_size_MHz": 4.55, "highest_NQR_line_MHz": 0.922}, "V6": {"Vzz_1e21_V_per_m2": 3.75, "asymmetry": 0.68, "isotope": "51V", "quadrupole_coupling_size_MHz": 4.72, "highest_NQR_line_MHz": 0.962}, "V7": {"Vzz_1e21_V_per_m2": 3.52, "asymmetry": 0.75, "isotope": "51V", "quadrupole_coupling_size_MHz": 4.42, "highest_NQR_line_MHz": 0.891}, "V8": {"Vzz_1e21_V_per_m2": 3.63, "asymmetry": 0.73, "isotope": "51V", "quadrupole_coupling_size_MHz": 4.56, "highest_NQR_line_MHz": 0.922}, "Mo1": {"Vzz_1e21_V_per_m2": 5.21, "asymmetry": 0.05, "isotope": "95Mo", "quadrupole_coupling_size_MHz": 2.77, "highest_NQR_line_MHz": 0.831}, "Mo2": {"Vzz_1e21_V_per_m2": 4.56, "asymmetry": 0.77, "isotope": "95Mo", "quadrupole_coupling_size_MHz": 2.43, "highest_NQR_line_MHz": 0.666}, "Mo3": {"Vzz_1e21_V_per_m2": 4.22, "asymmetry": 0.82, "isotope": "95Mo", "quadrupole_coupling_size_MHz": 2.24, "highest_NQR_line_MHz": 0.612}, "Mo4": {"Vzz_1e21_V_per_m2": 5.35, "asymmetry": 0.03, "isotope": "95Mo", "quadrupole_coupling_size_MHz": 2.85, "highest_NQR_line_MHz": 0.854}, "S1": {"Vzz_1e21_V_per_m2": 5.88, "asymmetry": 0.08, "isotope": "33S", "quadrupole_coupling_size_MHz": 9.87, "highest_NQR_line_MHz": 4.94}, "S2": {"Vzz_1e21_V_per_m2": -3.36, "asymmetry": 0.36, "isotope": "33S", "quadrupole_coupling_size_MHz": 5.64, "highest_NQR_line_MHz": 2.88}, "S3": {"Vzz_1e21_V_per_m2": -3.28, "asymmetry": 0.23, "isotope": "33S", "quadrupole_coupling_size_MHz": 5.5, "highest_NQR_line_MHz": 2.77}, "S4": {"Vzz_1e21_V_per_m2": 6.38, "asymmetry": 0.22, "isotope": "33S", "quadrupole_coupling_size_MHz": 10.7, "highest_NQR_line_MHz": 5.39}, "S5": {"Vzz_1e21_V_per_m2": 6.34, "asymmetry": 0.22, "isotope": "33S", "quadrupole_coupling_size_MHz": 10.6, "highest_NQR_line_MHz": 5.36}, "S6": {"Vzz_1e21_V_per_m2": -3.6, "asymmetry": 0.27, "isotope": "33S", "quadrupole_coupling_size_MHz": 6.05, "highest_NQR_line_MHz": 3.06}, "S7": {"Vzz_1e21_V_per_m2": -3.33, "asymmetry": 0.21, "isotope": "33S", "quadrupole_coupling_size_MHz": 5.59, "highest_NQR_line_MHz": 2.82}, "S8": {"Vzz_1e21_V_per_m2": 6.08, "asymmetry": 0.21, "isotope": "33S", "quadrupole_coupling_size_MHz": 10.2, "highest_NQR_line_MHz": 5.14}, "S9": {"Vzz_1e21_V_per_m2": 5.89, "asymmetry": 0.12, "isotope": "33S", "quadrupole_coupling_size_MHz": 9.89, "highest_NQR_line_MHz": 4.96}, "S10": {"Vzz_1e21_V_per_m2": -3.72, "asymmetry": 0.11, "isotope": "33S", "quadrupole_coupling_size_MHz": 6.25, "highest_NQR_line_MHz": 3.13}, "S11": {"Vzz_1e21_V_per_m2": -2.71, "asymmetry": 0.02, "isotope": "33S", "quadrupole_coupling_size_MHz": 4.55, "highest_NQR_line_MHz": 2.28}, "S12": {"Vzz_1e21_V_per_m2": 6.09, "asymmetry": 0.19, "isotope": "33S", "quadrupole_coupling_size_MHz": 10.2, "highest_NQR_line_MHz": 5.14}, "S13": {"Vzz_1e21_V_per_m2": -3.25, "asymmetry": 0.19, "isotope": "33S", "quadrupole_coupling_size_MHz": 5.46, "highest_NQR_line_MHz": 2.74}, "S14": {"Vzz_1e21_V_per_m2": 6.26, "asymmetry": 0.21, "isotope": "33S", "quadrupole_coupling_size_MHz": 10.5, "highest_NQR_line_MHz": 5.29}, "S15": {"Vzz_1e21_V_per_m2": -3.83, "asymmetry": 0.27, "isotope": "33S", "quadrupole_coupling_size_MHz": 6.43, "highest_NQR_line_MHz": 3.25}, "S16": {"Vzz_1e21_V_per_m2": 6.29, "asymmetry": 0.22, "isotope": "33S", "quadrupole_coupling_size_MHz": 10.6, "highest_NQR_line_MHz": 5.32}, "S17": {"Vzz_1e21_V_per_m2": 5.7, "asymmetry": 0.18, "isotope": "33S", "quadrupole_coupling_size_MHz": 9.57, "highest_NQR_line_MHz": 4.81}, "S18": {"Vzz_1e21_V_per_m2": -3.34, "asymmetry": 0.23, "isotope": "33S", "quadrupole_coupling_size_MHz": 5.61, "highest_NQR_line_MHz": 2.83}, "S19": {"Vzz_1e21_V_per_m2": -2.7, "asymmetry": 0.04, "isotope": "33S", "quadrupole_coupling_size_MHz": 4.53, "highest_NQR_line_MHz": 2.27}, "S20": {"Vzz_1e21_V_per_m2": 6.52, "asymmetry": 0.2, "isotope": "33S", "quadrupole_coupling_size_MHz": 10.9, "highest_NQR_line_MHz": 5.5}, "S21": {"Vzz_1e21_V_per_m2": -3.23, "asymmetry": 0.21, "isotope": "33S", "quadrupole_coupling_size_MHz": 5.42, "highest_NQR_line_MHz": 2.73}, "S22": {"Vzz_1e21_V_per_m2": 6.29, "asymmetry": 0.22, "isotope": "33S", "quadrupole_coupling_size_MHz": 10.6, "highest_NQR_line_MHz": 5.32}, "S23": {"Vzz_1e21_V_per_m2": -3.25, "asymmetry": 0.19, "isotope": "33S", "quadrupole_coupling_size_MHz": 5.46, "highest_NQR_line_MHz": 2.75}, "S24": {"Vzz_1e21_V_per_m2": 6.36, "asymmetry": 0.22, "isotope": "33S", "quadrupole_coupling_size_MHz": 10.7, "highest_NQR_line_MHz": 5.37}}}, "ground_state": {"method": "r²SCAN", "program": "dft", "energy_above_hull_meV_per_atom": 25, "magnetic_order": "ferrimagnetic", "kind_of_order_is_decided_in_this_method": false}, "notes_on_the_results": {"notes": ["By Löwdin's projections, Ga1's p orbital along the axis of Vzz holds 0.55 electrons, and the two across it 0.57 each on average; Ga2's p orbital along the axis of Vzz holds 0.55 electrons, and the two across it 0.57 each on average; Ga3's p orbital along the axis of Vzz holds 0.55 electrons, and the two across it 0.57 each on average. These counts move charge from anions to cations, so they compare only between sites with like neighbours, and to about 0.03 electron. In our tests an imbalance of under 0.2 electron followed the gradient poorly.", "Where the asymmetry is near 1, Vzz's sign and axis say little.", "The remaining notes are on the crystal's structure and ground state.", "The magnetic order is undecided, since the lowest states are too close to rank with confidence.", "Without a U, the gap in r²SCAN of a compound with moments on an open d shell can be several times too narrow."]}, "run_times": {"this_property": ["r²SCAN single point with electric field gradients (39 atoms, 96 k-points, spin-polarised): 5.9 min on 16 vCPUs (AMD EPYC).", "r²SCAN single point (39 atoms, 96 k-points, spin-polarised): 5.9 min on 16 vCPUs (AMD EPYC).", "Together these used 3.2 vCPU-hours."]}}